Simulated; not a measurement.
{"formula": "MnMoO4", "space_group": "P2/c", "property": "surface energy and band edges", "of": {"face": "(0 1 0)", "termination": "2 O, with Mn at 0.36 Å beneath it as cut"}, "method": {"name": "r²SCAN+U (U = 1.7 eV on Mn and 2.7 eV on Mo) on a slab, with HSE06 for the band edges that are marked so", "program": "dft", "known_error": "Magnets with a gap are untested, and on ten faces of other crystals ionisation energies were on average 0.8 eV too low in r²SCAN and 0.4 eV off in HSE06, and up to 1.7 and 1.1 too low. No slab in those tests had a U."}, "notes": ["The slab was started in the crystal's magnetic order, and no other was tried at the face.", "The moments are sizes, for each element's outermost atoms, however deep those lie. Each is within a sphere whose radius is about 0.4 of its atom's shortest bond, so a change in that bond at the face changes the value by that alone.", "The cut breaks 16.8 Mn–O (2.28 Å) bonds per nm², for the two new faces together.", "With a U, the d or f electrons at a face may have several states, and no other was sought.", "The slab is bare and stoichiometric. A learned potential (PET-OMat) chose its cut and starting positions, from which r²SCAN+U relaxed it, with its middle held. A reconstruction may have been missed.", "The remaining notes are on the crystal's structure and ground state.", "In our tests on oxides of divalent Mn or Ni, the gap in r²SCAN with a U was mostly too narrow, by up to 1.8 eV.", "r²SCAN+U can choose the wrong magnetic order, or give one to a crystal that really has none."], "values": {"surface_energy_J_per_m2": 0.48, "ionisation_energy_eV": 5.96, "electron_affinity_eV": 4.16, "ionisation_energy_hse06_eV": 6.5, "electron_affinity_hse06_eV": 3.97, "gap_at_face_eV": 1.8, "tensile_surface_stress_averaged_over_directions_N_per_m": 0.8, "outer_atoms_move_out_from_slab_middle_A": {"O": 0.02}, "moment_within_spheres_of_topmost_atoms_μB": {"Mn": 4.01}, "their_moment_within_spheres_in_the_crystal_μB": {"Mn": 4.11}}, "structure": {"cell": {"a": 4.803, "b": 5.765, "c": 4.958, "beta": 90.62}, "sites": [["Mn", "2e", 0, 0.1867, 0.25], ["Mo", "2f", 0.5, 0.6864, 0.25], ["O", "4g", 0.248, 0.1242, 0.6015], ["O", "4g", 0.2874, 0.3966, 0.0542]], "relaxed_in": "r²SCAN+U (U = 1.7 eV on Mn and 2.7 eV on Mo)", "starting_structure": "a calculated one from the Materials Project", "slab": {"atoms": 72, "thickness_A": 17.3, "surface_cell": {"a": 4.96, "b": 9.61, "gamma": 89.4}}}, "ground_state": {"method": "r²SCAN+U", "program": "dft", "energy_above_hull_meV_per_atom": 0, "magnetic_order": "antiferromagnetic"}, "run_times": {"this_property": ["The learned potential PET-OMat, first guess at the structure, which DFT may not use (24 atoms): 8 s on 4 vCPUs (Intel Xeon).", "The learned potential PET-OMat, screening and relaxations of candidate slabs, 4 runs: from 83 s (at most 96 atoms, 1 face) to 6.2 min (at most 200 atoms, 4 faces) on 16 vCPUs (Intel Xeon), summing to 14 min.", "r²SCAN+U relaxation in a fixed cell (48 atoms, 8 k-points, spin-polarised, cell with vacuum, 5 steps): 3.0 min on 4 vCPUs (Intel Xeon Platinum 8488C).", "r²SCAN+U relaxation in a fixed cell, 7 runs (spin-polarised, cell with vacuum): from 56 s (72 atoms, 6 k-points, 8 steps) to 7.2 min (120 atoms, 6 k-points, 21 steps) on 16 vCPUs, summing to 22 min.", "r²SCAN+U single point, 10 runs (spin-polarised, cell with vacuum): from 21 s (48 atoms, 6 k-points) to 3.8 min (120 atoms, 10 k-points) on 16 vCPUs (AMD EPYC), summing to 11 min.", "r²SCAN+U single point, 3 runs (24 atoms, spin-polarised): from 20 s (60 k-points) to 79 s (70 k-points) on 4 vCPUs, summing to 2.8 min.", "r²SCAN+U single point, 2 runs (72 atoms, spin-polarised, cell with vacuum): 4 s (12 k-points) and 6 s (10 k-points) on one H100 GPU.", "r²SCAN+U single point with band energies, 4 runs (bands at 22 k-points, spin-polarised, cell with vacuum): from 94 s (72 atoms, 15 k-points) to 9.3 min (120 atoms, 10 k-points) on 16 vCPUs (AMD EPYC), summing to 21 min.", "r²SCAN+U single point with band energies (24 atoms, 30 k-points, bands at 1 k-point, spin-polarised): 23 s on 4 vCPUs (AMD EPYC).", "HSE06 single point with band energies (24 atoms, 30 k-points, bands at 3 k-points, spin-polarised): 2.1 min on 16 vCPUs (AMD EPYC).", "HSE06 single point, 2 runs (spin-polarised, cell with vacuum): 41 min (48 atoms, 6 k-points) and 49 min (72 atoms, 3 k-points) on 16 vCPUs (AMD EPYC).", "HSE06 single point (72 atoms, 6 k-points, spin-polarised, cell with vacuum): 63 min on 32 vCPUs (AMD EPYC).", "HSE06 single point, unfinished (72 atoms, 6 k-points, spin-polarised, cell with vacuum): 5.0 h on 16 vCPUs (AMD EPYC).", "Together these used 157 vCPU-hours and 10 s of an H100.", "These runs were for 4 cuts of its faces together."]}}